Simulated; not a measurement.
{"formula": "Y4Ni3Ru", "space_group": "P4/mmm", "property": "Mössbauer parameters", "of": {"nucleus": "99Ru"}, "method": {"name": "r²SCAN", "program": "dft", "known_error": "In our tests its isomer shifts missed 11 measured ones by 0.06 mm/s on average, of a range of 1.9."}, "notes": ["The parameters are for atoms at rest. Velocities are for the γ ray of 89.4 keV. The coupling is eQVzz, for the excited level's tabulated quadrupole moment Q of +231 mb (Stone, IAEA, INDC(NDS)-0833, 2021).", "The isomer shift is against Ru metal, from the density at the nucleus by a straight line that is fitted to the measured shifts of 11 sites. Four of those are complex ions, which we calculated in salts of our own choice. We haven't compared this nucleus's calculated couplings with measured ones."], "structure": {"cell": {"a": 3.372, "c": 13.54}, "sites": [["Y", "2g", 0, 0, 0.1244], ["Y", "2g", 0, 0, 0.3757], ["Ni", "1c", 0.5, 0.5, 0], ["Ni", "2h", 0.5, 0.5, 0.2477], ["Ru", "1d", 0.5, 0.5, 0.5]], "relaxed_in": "r²SCAN", "starting_structure": "a calculated one from the Alexandria database"}, "values": {"sites": {"Ru": {"isomer_shift_mm_per_s": -0.1, "quadrupole_coupling_mm_per_s": 0.3, "Vzz_1e21_V_per_m2": 3.82, "asymmetry": 0, "Vzz_axis": "along c"}}}, "ground_state": {"method": "r²SCAN", "program": "dft", "energy_above_hull_meV_per_atom": 31, "magnetic_order": "none"}, "notes_on_the_results": {"notes": ["By Löwdin's projections, Ru's d orbitals hold 7.56 electrons, and dxy + dx²−y² − (dxz + dyz)/2 − dz² is −0.06, with z along the axis of Vzz. These counts move charge from anions to cations, so they compare only between sites with like neighbours, and to about 0.03 electron. A positive imbalance makes Vzz more positive, but uneven p orbitals, which aren't counted, often outweigh it."]}, "run_times": {"this_property": ["r²SCAN single point with electric field gradients (8 atoms, 2,592 k-points): 19 s on 16 vCPUs (AMD EPYC).", "r²SCAN single point with electric field gradients (8 atoms, 1,176 k-points): 31 s on 4 vCPUs (AMD EPYC).", "r²SCAN single point (8 atoms, 576 k-points): 25 s on 4 vCPUs (AMD EPYC).", "Together these used 8.8 vCPU-minutes."]}}